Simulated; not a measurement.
{"formula": "Mg6AgAu5", "space_group": "Cmmm", "property": "plasma frequency and Fermi velocity", "method": {"name": "r²SCAN", "program": "The DFT code and BoltzTraP2 26.3.1", "known_error": "In our tests on 28 metals, its plasma frequencies missed the measured ones by 13% in the median and were mostly too high, most of all in the magnets Fe and FeSn, at 1.7 and 2.6 times the measured."}, "notes": ["BoltzTraP2 interpolated the bands from 2940 irreducible k-points. The sums over the Fermi surface are at 300 K, without spin–orbit coupling. The plasma frequency is Drude's, unscreened. All electrons are taken to have one mean free path λ, which isn't calculated. Correlations that make electrons heavier are left out."], "values": {"plasma_frequency_eV": 7.9, "rms_fermi_velocity_1e5_m_per_s": 12.5, "resistivity_times_mean_free_path_1e-16_ohm_m2": 10.2, "lowest_plasma_frequency_eV": 7.67, "highest_plasma_frequency_eV": 8.08, "resistivity_times_mean_free_path_along_best_axis_1e-16_ohm_m2": 9.76, "resistivity_times_mean_free_path_along_worst_axis_1e-16_ohm_m2": 10.8}, "structure": {"cell": {"a": 4.649, "b": 13.975, "c": 6.488}, "sites": [["Mg", "4k", 0, 0, 0.2569], ["Mg", "8n", 0, 0.3312, 0.2494], ["Ag", "2b", 0.5, 0, 0], ["Au", "2c", 0.5, 0, 0.5], ["Au", "4i", 0, 0.1604, 0], ["Au", "4j", 0, 0.1684, 0.5]], "relaxed_in": "r²SCAN", "starting_structure": "a calculated one from the Alexandria database"}, "ground_state": {"method": "r²SCAN", "program": "dft", "energy_above_hull_meV_per_atom": 1, "magnetic_order": "none"}, "notes_on_the_results": {"notes": ["The plasma frequency is 8.08 eV along c, 7.95 along a and 7.67 along b, with a root mean square of 7.90. On their own k-mesh, these sums have 0.27 states per eV and atom at the Fermi level.", "The resistivity times λ is 9.76 × 10⁻¹⁶ Ω m² along c, 10.0 along a and 10.8 along b, with a harmonic mean of 10.2."]}, "run_times": {"this_property": ["r²SCAN single point with band energies, 13 runs (12 atoms, 192 k-points): from 8 s (bands at 171 k-points) to 31 s (bands at 735 k-points) on 16 vCPUs (AMD EPYC), summing to 4.1 min.", "BoltzTraP2, band interpolation and Boltzmann transport, 5 runs (12 atoms, 9 bands): from 13 s (430 irreducible k-points) to 65 s (2,940 irreducible k-points) on 4 vCPUs (AMD EPYC), summing to 2.2 min.", "Together these used 74 vCPU-minutes."]}}